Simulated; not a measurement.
{"subject": "Segregation of Mg in place of Mo to the coincidence interface of tetragonal MoSi2(110) with Ti-terminated TiN(111)", "series": ["Guests in place of Mo at the coincidence interface of tetragonal MoSi2(110) with Ti-terminated TiN(111), in which the guest changes", "Mg in place of Mo at the interfaces of MoSi2 (C11b), in which the other material or the faces that meet changes"], "method": "Plane-wave PAW r²SCAN, at a cutoff of 510 eV, with no spin–orbit coupling, zero-point energy or entropy. The periodic cell has 135 sites and one guest for every 0.71 nm² of the interface, 9.0 Å from its images. Its size is fixed, and its second interface, whose atoms are held, is 13.6 Å away across the MoSi2. The learned potential PET-MAD proposed forms at the interface from 38 starts. r²SCAN relaxed 6 of those forms, mostly the likeliest to be lowest. The perfect crystal, in a cell of 81 sites, was searched likewise. Throughout, the perfect crystal included, the guest replaces one Mo atom. It may prefer another sort of site, which isn't compared here. A guest beside a vacancy wasn't tried, and a large one may lie lower there. Nor was it tried on the sites of the TiN or inside that, where it may lie lower. Relaxations ran to 0.015 eV/Å, looser than the program's default, on 6 k-points with a Gaussian smearing of 0.25 eV. Each energy is a single point on 35 k-points, at a smearing of 0.15 eV, with a search for lower electronic states, extrapolated to no smearing. In those the program solves a few k-points and interpolates to the rest, which isn't its default, and the search's trials take a coarser mesh. The other cells' meshes are about as dense. The other methods are such single points on r²SCAN's lowest structures, scaled to their own volume of MoSi2: PBEsol (480 eV, lengths × 0.9978) and RPBE (480 eV, lengths × 1.0101). Neighbours are an element's atoms up to 1.25 times as far as its nearest. A segregation energy is a form's energy less that of the guest's lowest form in the perfect crystal, so a negative one means that the interface binds it. The perfect crystal's lowest form was also relaxed in r²SCAN in a cell of 432 sites. That changes its lowest energy by -0.23 eV in r²SCAN, -0.18 eV in PBEsol and -0.18 eV in RPBE, and the segregation energies count from there. Whether the guest would dissolve or precipitate isn't tested.", "known_errors": "In our tests on 6 cases at interfaces, twice the area moved the lowest segregation energy by 0.04 eV on average (8% of the mean size, and at most 0.11 eV), and the change in the work of separation by 0.07 eV on average (8% of the mean size, and at most 0.18 eV). Harder searches on other potentials found a form over 0.05 eV lower, in the bulk or at the interface, in none of 20 random cases, and on the faces in 4 of 20. None of those tests had a compound wire or SiO2. In MoSi2 and WSi2 a defect's energy can converge slowly with the cell's size. So a weak binding's sign may differ at a lower coverage. ", "lab_check": "Too few measurements could be compared to pass or fail our segregation energies at interfaces. Against the only one, a loosely measured enthalpy at Al's interface with Al₂O₃, r²SCAN bound the guest too weakly, by 57% of the measured size.", "clean_interface": {"method": "r²SCAN", "surface_cells_of_wire_and_partner": [4, 9], "angle_between_their_shortest_lattice_vectors_deg": 0.1, "wire_strain_percent": 0, "partner_principal_strains_percent": [0.9, 0.6], "wire_thickness_A": 13.6, "partner_thickness_A": 9.6, "wire_atoms_in_a_full_layer": 12, "wire_atoms_added_at_the_interface": 0, "wires_outer_layers": [{"atoms": 12, "spacing_from_the_partners_first_layer_A": 2.34}], "pairs_across_the_interface": {"Mo-N": {"shortest_A": 3.6}, "Mo-Ti": {"shortest_A": 2.52, "within_3.77_A": {"pairs_per_nm2": 24.0, "mean_A": 3.26}}, "Si-N": {"shortest_A": 3.49}, "Si-Ti": {"shortest_A": 2.47, "within_3.25_A": {"pairs_per_nm2": 19.8, "mean_A": 2.66}}}, "work_of_separation_J_m2": 4.33, "work_of_parting_one_layer_within_the_wire_J_m2": 3.93, "found_by": "learned potentials' searches over translations and the number of the wire's formula units, with the lowest forms relaxed in r²SCAN. The orientation and termination were chosen, and the interface was kept sharp."}, "in_the_perfect_crystal": [{"form": "in place of Mo", "r²SCAN": {"site_without_the_guest": {"neighbours": "10 Si at a mean 2.60 Å and 4 Mo at a mean 3.20 Å", "Voronoi_volume_A3": 13.3}, "guest_to_neighbours_A": {"Si": [2.66, 2.66, 2.68, 2.68, 2.68, 2.68, 2.68, 2.68, 2.68, 2.68], "Mo": [3.21, 3.21, 3.21, 3.21]}, "guest_Voronoi_volume_A3": 14.3, "largest_move_of_the_host_A": 0.08, "guest_Bader_charge_e": 1.63, "guest_Hirshfeld_moment_muB": 0.0}, "PBEsol": {"guest_Hirshfeld_moment_muB": 0.0}, "RPBE": {"guest_Hirshfeld_moment_muB": 0.0}}], "at_the_interface": [{"form": "in place of Mo, 1.1 Å from the plane (the roomiest site)", "such_places_per_nm2": 1.41, "r²SCAN": {"site_without_the_guest": {"neighbours": "1 Ti at a mean 2.52 Å, 8 Si at a mean 2.64 Å and 2 Mo at a mean 3.20 Å", "Voronoi_volume_A3": 14.4}, "guest_to_neighbours_A": {"Si": [2.53, 2.54, 2.73, 2.73, 2.73, 2.78, 2.79, 2.87], "Ti": [2.65], "Mo": [3.05, 3.05]}, "guest_Voronoi_volume_A3": 15.3, "largest_move_of_the_host_A": 0.28, "guest_Bader_charge_e": 1.55, "guest_Hirshfeld_moment_muB": 0.0, "segregation_energy_eV": -1.36}, "PBEsol": {"guest_Hirshfeld_moment_muB": 0.0}, "RPBE": {"guest_Hirshfeld_moment_muB": 0.0}}, {"form": "in place of Mo, 1.2 Å from the plane", "such_places_per_nm2": 2.82, "r²SCAN": {"site_without_the_guest": {"neighbours": "8 Si at a mean 2.60 Å, 4 Ti at a mean 3.14 Å and 2 Mo at a mean 3.19 Å", "Voronoi_volume_A3": 14.0}, "guest_to_neighbours_A": {"Si": [2.63, 2.64, 2.66, 2.66, 2.68, 2.69, 2.72, 2.76], "Ti": [2.81, 2.82, 3.44, 3.47], "Mo": [3.16, 3.21], "N": [3.56, 4.17, 4.18]}, "guest_Voronoi_volume_A3": 15.0, "largest_move_of_the_host_A": 0.12, "guest_Bader_charge_e": 1.58, "guest_Hirshfeld_moment_muB": 0.0, "segregation_energy_eV": -0.77}}, {"form": "in place of Mo, 3.4 Å from the plane", "such_places_per_nm2": 2.82, "r²SCAN": {"site_without_the_guest": {"neighbours": "10 Si at a mean 2.62 Å and 4 Mo at a mean 3.20 Å", "Voronoi_volume_A3": 13.5}, "guest_to_neighbours_A": {"Si": [2.66, 2.66, 2.66, 2.66, 2.67, 2.68, 2.72, 2.75, 2.76, 2.76], "Mo": [3.05, 3.08, 3.26, 3.33]}, "guest_Voronoi_volume_A3": 14.5, "largest_move_of_the_host_A": 0.17, "guest_Bader_charge_e": 1.63, "guest_Hirshfeld_moment_muB": 0.0, "segregation_energy_eV": -0.31}}, {"form": "in place of Mo, 1.2 Å from the plane", "such_places_per_nm2": 1.41, "r²SCAN": {"site_without_the_guest": {"neighbours": "8 Si at a mean 2.58 Å, 4 Ti at a mean 3.17 Å and 2 Mo at a mean 3.15 Å", "Voronoi_volume_A3": 14.0}, "guest_to_neighbours_A": {"Si": [2.63, 2.63, 2.64, 2.64, 2.65, 2.65, 2.67, 2.69], "Ti": [2.84, 2.84, 3.43, 3.44], "Mo": [3.18, 3.18], "N": [3.52, 4.16, 4.16]}, "guest_Voronoi_volume_A3": 14.8, "largest_move_of_the_host_A": 0.09, "guest_Bader_charge_e": 1.59, "guest_Hirshfeld_moment_muB": 0.0, "segregation_energy_eV": -0.31}}, {"form": "in place of Mo, 3.4 Å from the plane (the tightest site)", "such_places_per_nm2": 1.41, "r²SCAN": {"site_without_the_guest": {"neighbours": "10 Si at a mean 2.60 Å and 4 Mo at a mean 3.19 Å", "Voronoi_volume_A3": 13.2}, "guest_to_neighbours_A": {"Si": [2.53, 2.61, 2.62, 2.64, 2.64, 2.66, 2.69, 2.69, 2.71, 2.77], "Mo": [3.16, 3.16, 3.17, 3.17]}, "guest_Voronoi_volume_A3": 13.9, "largest_move_of_the_host_A": 0.12, "guest_Bader_charge_e": 1.63, "guest_Hirshfeld_moment_muB": 0.0, "segregation_energy_eV": 0.05}}, {"form": "in place of Mo, 3.5 Å from the plane", "such_places_per_nm2": 1.41, "r²SCAN": {"site_without_the_guest": {"neighbours": "10 Si at a mean 2.60 Å and 4 Mo at a mean 3.19 Å", "Voronoi_volume_A3": 13.2}, "guest_to_neighbours_A": {"Si": [2.51, 2.61, 2.61, 2.64, 2.64, 2.65, 2.7, 2.7, 2.73, 2.78], "Mo": [3.15, 3.15, 3.18, 3.19]}, "guest_Voronoi_volume_A3": 13.9, "largest_move_of_the_host_A": 0.12, "guest_Bader_charge_e": 1.62, "guest_Hirshfeld_moment_muB": 0.0, "segregation_energy_eV": 0.08}}], "lowest_form": {"segregation_energy_eV": {"r²SCAN": -1.36, "PBEsol": -1.33, "RPBE": -1.25}, "agreement": "The methods agree on the sign. In r²SCAN, PBEsol and RPBE the interface binds the guest. They span 0.11 eV, or 8% of the largest."}, "cohesion": {"method": "The cell is parted between its two materials by 13 Å of vacuum, with a dipole correction, and relaxed. The change in the work of separation is the guest's energy on the faces less that in its lowest form at the interface (Rice and Wang's measure), so a positive one strengthens it and a negative one embrittles it. This is ideal brittle parting, with no plasticity, and it matters only as far as the guest gathers there. r²SCAN relaxed 6 of the potential's forms on the faces. The two materials stay joined at the cell's second interface.", "lab_check": "This sort missed its lab check, of the sign of a guest's effect on adhesion. With the guest in the lowest form that counted on either face, r²SCAN (in some cases r²SCAN+rVV10) had the right sign in 12 of 13 cases where it lowers a measured adhesion, and in 6 of 11 where it raises one (3 of 11 before we found values on oxides' faces unsound, and stopped counting them). With the guest kept on the wire's face those were 9 of 13 and 9 of 11. Most of the measurements are loose, and a bare face can be far more reactive than a real one.", "doubts": ["Some of these results are doubtful; see the notes after them."], "with_the_guest_on_the_face_of_the_wire": {"form": "in place of Mo, 0.3 Å beyond the outermost plane of the face of MoSi2", "r²SCAN": {"site_without_the_guest": {"neighbours": "8 Si at a mean 2.59 Å and 2 Mo at a mean 3.15 Å"}, "guest_off_that_site_A": 0.36, "guest_to_neighbours_A": {"Si": [2.73, 2.73, 2.76, 2.76, 2.77, 2.77, 2.85, 2.85], "Mo": [3.31, 3.46]}, "largest_move_of_the_host_A": 0.29, "guest_Bader_charge_e": 1.55, "guest_Hirshfeld_moment_muB": 0.0, "change_in_work_function_eV": 0.03, "segregation_energy_eV": -3.05}, "PBEsol": {"guest_Hirshfeld_moment_muB": 0.0}, "RPBE": {"guest_Hirshfeld_moment_muB": 0.0}, "change_in_work_of_separation_eV_per_guest": {"r²SCAN": -1.69, "PBEsol": -1.61, "RPBE": -1.51}, "at_this_coverage": {"r²SCAN": {"J_m2": -0.38, "percent_of_the_clean_work": -8.8}}, "agreement": "The methods agree on the sign. In r²SCAN, PBEsol and RPBE it lowers the work of separation of the interface. They span 0.18 eV, or 11% of the largest."}, "with_the_guest_on_the_face_of_the_other_material": {"form": "2.3 Å beyond the outermost plane of the face of TiN, with one Mo site left empty on the other face", "r²SCAN": {"site_without_the_guest": {"neighbours": "8 Si at a mean 2.59 Å and 2 Mo at a mean 3.15 Å"}, "guest_to_neighbours_A": {"Ti": [2.88, 2.88, 2.89], "N": [3.4]}, "largest_move_of_the_host_A": 0.06, "guest_Bader_charge_e": 0.4, "guest_Hirshfeld_moment_muB": 0.1, "change_in_work_function_eV": -1.0, "segregation_energy_eV": -2.18}, "PBEsol": {"guest_Hirshfeld_moment_muB": 0.01}, "RPBE": {"guest_Hirshfeld_moment_muB": 0.02}, "change_in_work_of_separation_eV_per_guest": {"r²SCAN": -0.82, "PBEsol": -0.86, "RPBE": -0.75}, "at_this_coverage": {"r²SCAN": {"J_m2": -0.19, "percent_of_the_clean_work": -4.3}}, "agreement": "The methods agree on the sign. In r²SCAN, PBEsol and RPBE it lowers the work of this parting, which isn't the easiest. They span 0.11 eV, or 13% of the largest."}, "notes_on_the_results": {"doubts": ["In r²SCAN, PBEsol and RPBE, on the faces, the cell without the guest is magnetic, and the guest can change its moments.", "The clean MoSi2 parts more easily within itself, so this isn't where the joint would break, and its own atoms may also gain by staying on the other face."]}}, "structure": {"about": "The lowest form at the interface, relaxed in r²SCAN, in Å, from the guest outwards. The interface is normal to z.", "cell": [[9.035, 0.0, 0.0], [4.496, 7.837, 0.0], [1.122, 0.65, 23.159]], "atoms": "Mg 0.00 0.00 0.00; Si 1.21 0.70 -2.12; Si -1.08 -0.63 -2.21; Ti 0.08 0.05 2.65; Si -2.29 1.44 0.32; Si 0.11 -2.71 0.32; Si 2.36 1.36 0.28; Si 0.01 2.76 0.34; Si 2.40 -1.37 0.34; Si -2.46 -1.43 0.43; Mo -1.07 1.97 -2.06; Mo 1.18 -1.91 -2.06; Ti -2.92 0.04 2.52; Ti -1.42 -2.56 2.52; Ti -1.43 2.64 2.56; Ti 1.58 -2.56 2.55; Ti 1.56 2.64 2.52; Ti 3.06 0.03 2.52; Si -3.33 0.68 -2.07; Si -1.07 -3.23 -2.07; N -1.42 -0.83 3.68; Si 1.19 3.29 -2.08; Si 3.44 -0.61 -2.08; N 0.07 1.78 3.69; N 1.58 -0.83 3.69; Mo -3.29 -1.91 -2.10; Mo 0.07 0.04 -4.36; Mo -4.48 0.04 0.12; Mo -2.19 -3.91 0.12; Mo 3.43 1.98 -2.13; N -2.94 1.78 3.66; N 0.08 -3.44 3.65; Si -2.19 1.35 -4.36; Si 0.08 -2.57 -4.36; Si -2.21 -1.28 -4.39; N 3.07 1.78 3.65; Si 0.05 2.64 -4.36; Si 2.31 -1.27 -4.36; Si 2.33 1.35 -4.39; Ti -1.44 0.91 4.89; Ti 0.08 -1.71 4.89; Si -4.51 -2.61 -0.10; Ti 1.58 0.91 4.89; Si 4.56 2.64 -0.06; Ti -4.41 -2.56 2.39; Ti 4.56 2.64 2.43; N -4.44 -0.83 3.65; N -2.93 -3.45 3.65; Ti -2.93 -1.70 4.85; Ti 0.06 3.52 4.86; Ti 3.09 -1.71 4.86; N 0.07 0.04 6.14; Mo -4.45 0.03 -4.36; Mo -2.19 -3.88 -4.36; Ti 3.09 3.51 4.82; Ti 4.59 0.92 4.82; Si -4.43 -2.57 -4.36; Si -1.04 -0.61 -6.62; Si 1.19 0.69 -6.63; N -2.95 0.02 6.10; N -1.44 -2.57 6.10; N -1.43 2.66 6.10; N 1.60 -2.57 6.10; Si -5.61 -3.25 -2.16; Si 4.55 2.63 -4.37; N 1.56 2.66 6.10; N 3.09 0.02 6.10; Si 5.71 3.31 -2.14; Mo -1.07 2.00 -6.61; Mo 1.20 -1.93 -6.61; Si -3.34 0.69 -6.64; Si -1.07 -3.25 -6.64; Si 1.20 3.30 -6.63; Si 3.47 -0.60 -6.63; Ti -1.42 -0.83 7.38; Ti 0.06 1.77 7.39; Ti 1.57 -0.84 7.39; Mo -3.32 -1.92 -6.61; Mo 3.45 1.99 -6.63; Mo -6.72 -3.89 0.09; N -5.93 -3.44 3.66; N -4.44 -2.58 6.10; N 4.58 2.65 6.06; Ti -2.93 1.77 7.30; Ti 0.08 -3.43 7.30; Ti 3.06 1.77 7.30; Ti 6.07 3.51 4.84; Ti -4.44 -0.83 7.34; Ti -2.93 -3.45 7.34; N -1.44 0.91 8.56; N 0.07 -1.71 8.56; N 1.58 0.91 8.55; Mo 0.08 0.05 -8.86; Mo -6.71 -3.89 -4.35; Si -2.21 -1.28 -8.84; N -2.94 -1.71 8.56; Si -5.59 -3.24 -6.62; N 0.06 3.52 8.57; Si -2.19 1.35 -8.90; N 3.08 -1.71 8.57; Si 0.08 -2.58 -8.90; Si 0.06 2.64 -8.90; Si 2.33 -1.27 -8.90; Si 5.70 3.30 -6.62; Si 2.34 1.35 -8.95; N 3.05 3.52 8.49; N 4.58 0.89 8.49; Ti 0.08 0.04 9.77; Mo -4.45 0.04 -8.90; Mo -2.18 -3.89 -8.90; Ti -5.95 -3.45 7.35; Ti -2.96 0.05 9.66; Ti -1.42 -2.60 9.66; Ti -1.48 2.65 9.70; Ti 1.56 -2.61 9.70; Ti 1.60 2.64 9.71; Ti 3.09 0.07 9.71; Si -4.42 -2.56 -8.83; Si 4.57 2.64 -8.95; Ti 4.57 2.65 9.47; Si -1.07 -0.63 -10.92; N 6.10 3.53 8.49; Ti -4.45 -2.58 9.79; Si 1.16 0.67 -11.21; Mo -1.06 1.99 -11.10; Mo 1.20 -1.92 -11.10; Si -3.31 0.65 -11.22; Si -1.08 -3.20 -11.22; Mo -3.30 -1.92 -11.08; Mo -6.71 -3.89 -8.86; Si 1.15 3.36 -11.25; Si 3.49 -0.68 -11.25; Mo 3.46 2.00 -11.17; Si -5.55 -3.22 -10.90; Si 5.78 3.34 -11.24"}, "run_times": ["relaxations with the learned potential PET-MAD, which propose the guest's sites, 3 runs (81 to 135 atoms): 65 to 126 s each on 16 vCPUs (AMD EPYC, Intel Xeon).", "r²SCAN relaxation, 11 runs (81 to 135 atoms): 66 to 606 s each on 8 vCPUs (AMD EPYC, AMD EPYC 9755, Intel Xeon).", "r²SCAN single point, with a search for lower electronic states, in the DFT code, 4 runs (81 atoms): 231 to 360 s each on 8 vCPUs (AMD EPYC, Intel Xeon).", "PBEsol stresses of the perfect crystal, for its lattice, in the DFT code (3 atoms): 20 s on 16 vCPUs (AMD EPYC).", "PBEsol single point, with a search for lower electronic states, in the DFT code, 4 runs (81 atoms): 78 to 196 s each on 8 vCPUs (AMD EPYC, AMD EPYC 9755).", "RPBE stresses of the perfect crystal, for its lattice, in the DFT code (3 atoms): 19 s on 16 vCPUs (AMD EPYC).", "RPBE single point, with a search for lower electronic states, in the DFT code, 4 runs (81 atoms): 81 to 208 s each on 8 vCPUs (AMD EPYC, AMD EPYC 9755).", "r²SCAN single point, with a search for lower electronic states, in the DFT code, 2 runs (135 atoms): 37 to 137 s each on one H200.", "r²SCAN single point, with a search for lower electronic states, in the DFT code, 10 runs (135 to 432 atoms): 36 to 149 s each on one H100.", "PBEsol single point, with a search for lower electronic states, in the DFT code, 5 runs (135 to 432 atoms): 26 to 61 s each on one H100.", "PBEsol single point, with a search for lower electronic states, in the DFT code, 2 runs (135 atoms): 19 to 51 s each on one H200.", "RPBE single point, with a search for lower electronic states, in the DFT code, 7 runs (135 to 432 atoms): 21 to 66 s each on one H100.", "r²SCAN relaxation (135 atoms): 44 s on one H200.", "r²SCAN relaxation, 8 runs (135 to 432 atoms): 16 to 58 s each on one H100.", "rev-vdW-DF2 stresses of the perfect crystal, for its lattice, in the DFT code (3 atoms): 36 s on 16 vCPUs (Intel Xeon).", "rev-vdW-DF2 single point, with a search for lower electronic states, in the DFT code, 2 runs (81 atoms): 101 to 112 s each on 8 vCPUs (AMD EPYC).", "rev-vdW-DF2 single point, with a search for lower electronic states, in the DFT code, 2 runs (432 atoms): 31 to 34 s each on one H100."]}